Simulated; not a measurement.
{"material": "amorphous SiO₂/largely crystalline HfO₂ with an oxide layer of 50% Nd and 50% Sc, at 3.6×10¹⁴ cations/cm²", "family": "thinner and thicker dipole layers between amorphous silica and largely crystalline hafnia", "design": {"dopant": "Sc", "codopant": "Nd", "share": 50, "cations": 4}, "added_cations_1e14_per_cm2": {"Nd": 1.81, "Sc": 1.81}, "method": "Learned potentials made this structure. NEP89 quenched the two films, and PET-MAD relaxed them, and then, with every mass set to 25 u, melted the middle of the stack at 5000 K, held it at 3200 K for 4.5 ps, cooled it to 1400 K in 9 ps and then to 100 K, and relaxed it. r²SCAN in our DFT code at 500 eV (PAW, Γ point, dipole correction) then relaxed it for up to 12 steps, towards 0.12 eV/Å. Atoms tagged 0 stayed where the potentials put them, and those tagged 2 moved as one body. The undoped stacks' and crystalline oxides' values were calculated beforehand in our DFT code, with the same PAW files. A threshold shift is the vacuum step of a blank, which is the same stack with a layer of HfO₂, less this stack's. The learned potential is poor for open 4f shells, so it melted La in place of Nd, and only the DFT relaxation tells the two apart. There Nd is trivalent, with its 4f electrons held in the core, so their levels are left out of the gap. The blank's layer has as many cations as this one. What HSE06 adds to the blank is taken from a blank with eight. No cell was tested for whether bonds still join the silica to the hafnia.", "check_against_measurements": "At this dose the method failed its check. With La, Al and Y, mean shifts from the blank were 0.165 V off, where predicting no shift gives 0.166, though the three came out in the measured order. From the stack with no layer, which wasn't the check's zero, they were 0.05 V off. The measured values were interpolated or scaled from other doses, and the other elements and quantities are unchecked at this one. No measured shift was compared for Nd. Measured with Sc alone, in other stacks: −0.05 V for a whole film of its oxide, with fixed charge taken out (Adachi et al., ECS Transactions 11(4), 157, 2007).", "limits": "There is no silicon channel, gate metal or fixed charge, and the layer was put at the interface by hand. The potentials have no explicit long-range electrostatics. PET-MAD's energies favour large dipoles more than r²SCAN's do, so it probably exaggerates differences between layers. The slab's free faces can set its gap. The melt's height is fixed by an assumed volume for each oxide, which the added thickness mostly repeats.", "note": "This is one small glass. Its step scatters from glass to glass by 0.6 to 1.2 V, depending on the layer, so only the mean of many is a prediction. A state's shares are as our DFT code divides it among the atoms, and another division would give other shares.", "caution": "Some of these results are doubtful; see the notes after them.", "zero_of_the_shifts": "The blank only adds HfO₂ to HfO₂, which should shift nothing, yet its vacuum step lies 0.21 ± 0.05 V from that of the stack with no layer, for an unknown cause. So the zero of these shifts is unsure by about that much, and those from the blank were mostly more negative than the measured ones.", "threshold_shift_of_all_cells_V": {"mean": -0.239, "standard_error": 0.07, "cells": 127, "mean_from_the_stack_with_no_layer": -0.028}, "r2SCAN": {"vacuum_step_hafnia_less_silica_eV": -1.647, "slab_gap_eV": 4.247, "highest_filled_state_shares": {"O": 0.95, "Si": 0.03, "Hf": 0.0, "Sc": 0.01, "Nd": 0.0}, "lowest_empty_state_shares": {"O": 0.39, "Si": 0.0, "Hf": 0.61, "Sc": 0.0, "Nd": 0.0}, "threshold_shift_V": -0.228, "largest_force_left_eV_per_angstrom": 0.119, "dopants": {"Nd": {"effective_coordination_number": 4.46, "oxygen_bond_angstrom": 2.332, "share_of_its_oxygens_on_Si": 0.5, "share_of_its_oxygens_on_Hf": 0.8}, "Sc": {"effective_coordination_number": 4.8, "oxygen_bond_angstrom": 2.038, "share_of_its_oxygens_on_Si": 0.62, "share_of_its_oxygens_on_Hf": 0.38}}, "Si_O_Si_bridges": 43, "oxygens_on_one_Si": 10, "O_O_bonds": 0}, "structure_from_the_learned_potentials": {"cell_angstrom": [10.5, 10.5, 28.0], "elements": "O Si Si Si O O O Si O O O Si Si O Si O Si Si Si O Si O O Si O O O Si Si O O O O O Si O O Si O O Si O O O O Si O O Si O O O O Si O Si O O O Si Si O O Si O O O O O O O O Hf O O Hf O O O O Hf O O Hf Hf O Hf O O O Hf O Hf O O O O O Hf O Hf O O O Hf O O Hf O O Hf Hf O O Hf O O O O Hf Hf O O O O Hf O Hf O O Hf O O O Hf O O O Hf O Hf O O Hf O O Sc Sc O O Nd O Nd O", "tags": "1110001111100100011011100101100111000101100000110010101100000111001000012121221112122112221111122121211122121111212222112211112222121122222211211111111111", "positions_angstrom": [[3.309, 5.373, 14.925], [4.654, 3.813, 11.657], [6.38, 7.422, 9.282], [1.159, 3.825, 6.082], [6.919, 7.622, 6.098], [6.469, 1.469, 6.319], [10.254, 4.108, 10.036], [9.875, 2.659, 10.806], [10.091, 10.448, 13.006], [8.375, 10.108, 10.998], [3.153, 8.411, 11.121], [8.874, 3.632, 6.407], [10.361, 4.846, 8.583], [5.872, 10.288, 12.864], [3.841, 4.795, 5.886], [1.033, 4.197, 7.669], [7.846, 0.888, 6.996], [7.83, 0.922, 10.177], [4.086, 9.366, 10.196], [4.77, 3.497, 5.487], [6.839, 6.157, 11.99], [10.154, 1.236, 10.024], [8.095, 9.157, 13.578], [8.081, 8.376, 6.982], [1.217, 0.791, 8.319], [8.194, 5.687, 12.718], [1.856, 8.238, 7.5], [6.446, 8.909, 13.544], [0.557, 10.456, 9.549], [8.982, 2.022, 6.701], [10.392, 9.069, 8.951], [5.758, 4.94, 11.996], [5.442, 8.514, 10.011], [6.227, 7.511, 12.716], [2.26, 1.358, 7.216], [3.602, 4.779, 7.485], [3.718, 9.927, 8.709], [9.126, 9.402, 12.237], [2.317, 4.683, 5.293], [8.257, 2.414, 10.77], [5.341, 0.832, 11.745], [7.567, 8.204, 8.541], [1.594, 2.268, 6.067], [10.159, 4.002, 5.456], [4.715, 6.122, 5.564], [6.066, 3.047, 6.37], [3.447, 4.104, 12.697], [6.264, 0.891, 10.456], [0.318, 7.854, 7.975], [0.245, 6.421, 8.749], [1.245, 9.933, 10.906], [8.157, 9.908, 6.44], [10.472, 1.307, 15.317], [4.162, 3.597, 8.427], [4.545, 3.119, 15.25], [2.084, 9.161, 12.158], [7.372, 3.883, 5.846], [3.384, 2.216, 8.028], [7.768, 0.681, 8.582], [3.17, 9.232, 7.333], [5.41, 7.195, 6.574], [4.192, 3.834, 10.064], [7.038, 6.478, 10.401], [3.308, 3.813, 14.335], [5.585, 6.609, 8.089], [2.811, 0.039, 6.44], [4.013, 0.226, 11.081], [9.612, 7.793, 6.854], [8.996, 4.578, 7.73], [4.389, 8.449, 6.642], [5.712, 3.369, 7.942], [3.932, 7.498, 16.443], [4.142, 0.031, 22.278], [5.849, 8.791, 14.999], [5.614, 0.032, 20.893], [2.951, 0.068, 18.49], [2.849, 8.789, 22.65], [8.134, 7.03, 20.699], [4.087, 0.068, 16.768], [6.64, 0.234, 16.971], [0.41, 1.914, 17.193], [8.137, 3.531, 20.7], [9.625, 6.737, 17.489], [4.142, 3.532, 22.281], [6.726, 5.284, 21.184], [4.191, 8.825, 18.66], [0.471, 5.273, 17.01], [5.609, 7.033, 20.891], [0.043, 1.781, 22.701], [0.042, 8.783, 22.703], [5.323, 1.785, 16.722], [1.596, 5.299, 19.005], [7.986, 3.36, 18.501], [6.627, 3.35, 17.004], [6.666, 7.198, 17.072], [2.888, 0.033, 20.692], [5.29, 8.78, 22.706], [1.725, 8.738, 19.05], [9.394, 3.531, 22.281], [4.186, 2.088, 18.299], [1.475, 5.286, 21.179], [1.729, 1.867, 19.032], [5.161, 2.358, 12.208], [1.699, 3.552, 17.03], [1.479, 1.784, 21.178], [0.358, 7.035, 20.888], [0.665, 5.823, 15.034], [6.729, 1.782, 21.186], [2.041, 2.868, 14.429], [9.112, 9.796, 16.826], [5.49, 8.947, 16.995], [8.006, 7.169, 18.589], [5.614, 3.533, 20.894], [7.309, 5.258, 19.013], [1.478, 8.784, 21.176], [0.363, 0.034, 20.887], [0.04, 5.283, 22.703], [5.287, 5.283, 22.707], [9.603, 3.851, 17.31], [2.922, 3.655, 18.636], [9.392, 7.032, 22.28], [8.14, 0.026, 20.7], [1.279, 0.04, 17.366], [9.35, 8.798, 19.035], [6.937, 1.72, 19.117], [8.099, 10.486, 18.521], [2.886, 3.534, 20.696], [9.396, 0.03, 22.28], [8.1, 5.284, 22.654], [8.103, 1.784, 22.655], [0.236, 8.666, 17.575], [2.846, 5.288, 22.65], [6.803, 8.871, 18.969], [0.124, 2.809, 12.201], [6.727, 8.782, 21.184], [2.882, 7.042, 20.694], [0.361, 3.534, 20.888], [2.85, 1.785, 22.649], [4.139, 7.034, 22.279], [5.29, 1.782, 22.706], [3.126, 7.107, 18.505], [1.777, 7.787, 13.115], [8.1, 8.782, 22.657], [2.158, 7.224, 15.082], [9.361, 1.621, 18.403], [4.129, 5.28, 18.189], [9.722, 9.952, 14.97], [1.045, 1.461, 13.491], [2.301, 10.368, 13.198], [0.623, 8.628, 15.471], [5.432, 5.45, 16.225], [9.75, 7.971, 11.904], [10.38, 5.96, 12.598], [1.63, 7.037, 17.136]]}, "structure_after_r2SCAN": {"cell_angstrom": [10.5, 10.5, 28.0], "elements": "O Si Si Si O O O Si O O O Si Si O Si O Si Si Si O Si O O Si O O O Si Si O O O O O Si O O Si O O Si O O O O Si O O Si O O O O Si O Si O O O Si Si O O Si O O O O O O O O Hf O O Hf O O O O Hf O O Hf Hf O Hf O O O Hf O Hf O O O O O Hf O Hf O O O Hf O O Hf O O Hf Hf O O Hf O O O O Hf Hf O O O O Hf O Hf O O Hf O O O Hf O O O Hf O Hf O O Hf O O Sc Sc O O Nd O Nd O", "tags": "1110001111100100011011100101100111000101100000110010101100000111001000012121221112122112221111122121211122121111212222112211112222121122222211211111111111", "positions_angstrom": [[2.764, 5.545, 14.766], [4.396, 3.939, 11.65], [6.337, 7.471, 9.276], [1.159, 3.825, 6.082], [6.919, 7.622, 6.098], [6.469, 1.469, 6.319], [10.224, 4.137, 10.035], [9.784, 2.68, 10.757], [9.855, 10.455, 12.837], [8.068, 10.215, 10.945], [3.166, 8.492, 11.211], [8.874, 3.632, 6.407], [10.361, 4.846, 8.583], [5.703, 10.447, 12.678], [3.841, 4.795, 5.886], [1.033, 4.197, 7.669], [7.846, 0.888, 6.996], [7.611, 1.038, 10.127], [4.047, 9.426, 10.217], [4.77, 3.497, 5.487], [6.58, 6.244, 12.0], [10.154, 1.271, 10.035], [7.783, 9.252, 13.46], [8.081, 8.376, 6.982], [1.217, 0.791, 8.319], [7.885, 5.739, 12.767], [1.856, 8.238, 7.5], [6.128, 9.053, 13.4], [0.51, 10.484, 9.523], [8.982, 2.022, 6.701], [10.392, 9.069, 8.951], [5.438, 5.094, 12.049], [5.426, 8.604, 9.994], [5.949, 7.622, 12.641], [2.26, 1.358, 7.216], [3.602, 4.779, 7.485], [3.718, 9.927, 8.709], [8.84, 9.428, 12.112], [2.317, 4.683, 5.293], [8.173, 2.494, 10.641], [5.13, 1.028, 11.633], [7.567, 8.204, 8.541], [1.594, 2.268, 6.067], [10.159, 4.002, 5.456], [4.715, 6.122, 5.564], [6.066, 3.047, 6.37], [3.101, 4.212, 12.581], [6.043, 1.198, 10.333], [0.318, 7.854, 7.975], [0.245, 6.421, 8.749], [1.196, 9.943, 10.86], [8.157, 9.908, 6.44], [9.95, 1.54, 15.073], [4.162, 3.597, 8.427], [4.071, 3.376, 15.187], [1.96, 9.211, 12.118], [7.372, 3.883, 5.846], [3.384, 2.216, 8.028], [7.768, 0.681, 8.582], [3.17, 9.232, 7.333], [5.41, 7.195, 6.574], [4.081, 3.899, 10.036], [6.879, 6.484, 10.416], [2.86, 3.977, 14.209], [5.585, 6.609, 8.089], [2.811, 0.039, 6.44], [3.838, 0.358, 10.98], [9.612, 7.793, 6.854], [8.996, 4.578, 7.73], [4.389, 8.449, 6.642], [5.712, 3.369, 7.942], [3.309, 7.767, 16.192], [3.378, 0.306, 22.004], [5.38, 9.022, 14.785], [4.851, 0.307, 20.619], [2.296, 0.352, 18.228], [2.086, 9.064, 22.376], [7.371, 7.306, 20.425], [3.51, 0.366, 16.571], [6.057, 0.46, 16.698], [-0.271, 2.164, 16.957], [7.374, 3.806, 20.426], [8.961, 6.992, 17.232], [3.379, 3.807, 22.007], [5.963, 5.56, 20.91], [3.501, 9.09, 18.411], [-0.202, 5.515, 16.758], [4.846, 7.308, 20.617], [-0.72, 2.056, 22.427], [-0.721, 9.058, 22.429], [4.801, 2.049, 16.709], [0.834, 5.514, 18.756], [7.343, 3.647, 18.265], [6.028, 3.713, 16.786], [6.008, 7.427, 16.815], [2.125, 0.308, 20.418], [4.526, 9.056, 22.432], [1.029, 8.981, 18.803], [8.631, 3.806, 22.007], [3.454, 2.332, 18.149], [0.712, 5.561, 20.905], [0.973, 2.149, 18.771], [4.91, 2.499, 12.227], [1.012, 3.8, 16.752], [0.716, 2.059, 20.904], [-0.405, 7.31, 20.614], [0.108, 6.025, 14.794], [5.966, 2.057, 20.912], [1.673, 2.945, 14.307], [8.522, 10.077, 16.598], [4.858, 9.199, 16.728], [7.326, 7.424, 18.318], [4.851, 3.808, 20.62], [6.611, 5.538, 18.763], [0.715, 9.059, 20.902], [-0.4, 0.308, 20.613], [-0.723, 5.558, 22.429], [4.524, 5.558, 22.433], [8.932, 4.096, 17.056], [2.187, 3.91, 18.377], [8.628, 7.308, 22.006], [7.377, 0.301, 20.426], [0.645, 0.292, 17.125], [8.667, 9.052, 18.791], [6.159, 2.002, 18.768], [7.453, 10.731, 18.252], [2.123, 3.809, 20.422], [8.633, 0.305, 22.006], [7.337, 5.56, 22.38], [7.34, 2.059, 22.381], [-0.415, 8.88, 17.338], [2.083, 5.563, 22.376], [6.106, 9.134, 18.685], [-0.098, 2.864, 12.201], [5.964, 9.057, 20.91], [2.119, 7.317, 20.42], [-0.402, 3.81, 20.614], [2.087, 2.06, 22.375], [3.376, 7.309, 22.005], [4.527, 2.057, 22.432], [2.458, 7.388, 18.295], [1.422, 7.841, 12.92], [7.337, 9.057, 22.383], [1.622, 7.442, 14.909], [8.654, 1.891, 18.172], [3.411, 5.535, 17.992], [9.2, 10.196, 14.769], [0.776, 1.469, 13.42], [2.117, 10.368, 13.22], [0.074, 8.841, 15.261], [4.758, 5.645, 16.11], [9.365, 7.986, 11.735], [10.031, 6.0, 12.483], [0.996, 7.241, 16.926]]}, "notes_on_the_results": {"known_limit": "Where our DFT code holds a lanthanide's 4f shell in the core, it uses pslibrary's PAW files with an added f projector. That projector was set by agreement with VASP, so a repeat in VASP isn't wholly independent. "}, "run_times": ["melt and quench of 2 cells with the learned potential PET-MAD, 64 runs (154 atoms): 2,997 to 4,966 s each on 4 vCPUs (AMD EPYC, Intel Xeon).", "r²SCAN relaxation in our DFT code, 128 runs (154 atoms): 98 to 805 s each on 16 vCPUs (AMD EPYC, Intel Xeon).", "HSE06 single point in our DFT code, 4 runs (154 atoms): 372 to 585 s each on 16 vCPUs (AMD EPYC)."]}